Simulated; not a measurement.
{"formula": "SrIr2Zn5", "space_group": "Immm", "property": "Mössbauer parameters", "of": {"nucleus": "193Ir"}, "method": {"name": "r²SCAN", "program": "dft", "known_error": "These runs use's own PAW data, which differ from the ground state's."}, "notes": ["Spin–orbit coupling is left out, which can move the gradients at and beside Ir. In our tests it moved some heavy elements' by next to nothing, and Bi's in Bi₂Se₃ by over half."], "structure": {"cell": {"a": 4.136, "b": 7.392, "c": 10.013}, "sites": [["Sr", "2a", 0, 0, 0], ["Ir", "4j", 0.5, 0, 0.2584], ["Zn", "2d", 0.5, 0, 0.5], ["Zn", "8l", 0, 0.1813, 0.3249]], "relaxed_in": "r²SCAN", "starting_structure": "a calculated one from the Alexandria database"}, "values": {"sites": {"Ir": {"isomer_shift_mm_per_s": 0.77, "quadrupole_splitting_mm_per_s": 0.99, "Vzz_1e21_V_per_m2": 6.15, "asymmetry": 0.51, "Vzz_axis": "along a"}}}, "ground_state": {"method": "r²SCAN", "program": "dft", "energy_above_hull_meV_per_atom": 76, "magnetic_order": "none"}, "notes_on_the_results": {"notes": ["The parameters are for atoms at rest. Velocities are for the γ ray of 73 keV. The splitting has the sign of eQVzz, for the ground level's tabulated quadrupole moment Q of +751 mb (Stone, IAEA, INDC(NDS)-0833, 2021).", "By Löwdin's projections in the DFT code, Ir's d orbitals hold 8.65 electrons, and dxy + dx²−y² − (dxz + dyz)/2 − dz² is 0.00, with z along the axis of Vzz. These counts move charge from anions to cations, so they compare only between sites with like neighbours, and to about 0.03 electron. A positive imbalance makes Vzz more positive, but uneven p orbitals, which aren't counted, often outweigh it.", "The isomer shift is against Ir metal, from the density at the nucleus by a straight line that is fitted to the measured shifts of 7 sites. So few sites make the known error itself unsure, and five of them are complex ions, which we calculated in salts of our own choice."]}, "run_times": {"this_property": ["r²SCAN single point with electric field gradients (8 atoms, 2,560 k-points): 60 s on 4 vCPUs (Intel Xeon).", "r²SCAN single point with electric field gradients on a coarser k-mesh as a check (8 atoms, 1,215 k-points): 27 s on 4 vCPUs (Intel Xeon).", "r²SCAN single point (8 atoms, 576 k-points): 24 s on 4 vCPUs (AMD EPYC).", "Together these used 7.4 vCPU-minutes."]}}